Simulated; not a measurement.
{"formula": "CaMgGe", "space_group": "P4/nmm", "property": "band gap under pressure", "method": {"name": "r²SCAN, from cells of slightly less and more volume with the shape and atoms relaxed, at 0 K", "program": "dft", "known_error": "In our tests of r²SCAN on nine mostly stiff crystals without moments, the gap's dE/d ln V was on average 1.0 eV from the measured one and its dE/dP 7 meV per GPa, though a soft crystal's error per GPa can be many times that."}, "caution": "Some of these results are doubtful; see the notes after them.", "structure": {"origin_choice": 2, "cell": {"a": 4.4, "c": 7.309}, "sites": [["Ca", "2c", 0.25, 0.25, 0.346], ["Mg", "2a", 0.75, 0.25, 0], ["Ge", "2c", 0.25, 0.25, 0.7668]], "relaxed_in": "r²SCAN", "starting_structure": "a calculated one from the Alexandria database"}, "values": {"gap_slope_with_pressure_meV_per_GPa": null, "gap_slope_with_log_volume_eV": null, "least_direct_gap_slope_with_log_volume_eV": 0.73, "hydrostatic_bulk_modulus_GPa": 50.0}, "ground_state": {"method": "r²SCAN", "program": "dft", "energy_above_hull_meV_per_atom": 23, "band_gap_eV": 0.36, "magnetic_order": "none"}, "notes_on_the_results": {"notes": ["With 1% less and more volume (steps of 0.01 in ln V), and the shape and atoms relaxed, the pressure changes by +0.51 and −0.49 GPa, which is a bulk modulus of 50.0 GPa. Each 1% of volume changes a by 0.34% and c by 0.33%.", "The r²SCAN gap changes by −12 meV when squeezed and by +3 meV when stretched. Those make no single slope, as the bottom of the conduction bands moves to another k-point when stretched. The squeezed side alone gives a dE/d ln V of 1.22 eV and the stretched side 0.30, and neither counts as a result.", "The least direct gap changes by −7 meV when squeezed and by +7 meV when stretched, so its dE/d ln V is 0.73 eV and its dE/dP is −14.6 meV per GPa.", "A slope of under 1 eV in the volume is within the method's error, so even its sign is unsure.", "The remaining notes are on the crystal's structure and ground state.", "The crystal lies 23 meV per atom above another structure of this formula, one from the Materials Project in space group Pnma.", "In r²SCAN, a gap as narrow as this crystal's is often half the real one, or less."]}, "run_times": {"this_property": ["r²SCAN relaxation in a fixed cell, 5 runs (6 atoms, 294 k-points): from 7 s (1 step) to 11 s (3 steps) on 4 vCPUs (Intel Xeon), summing to 43 s.", "r²SCAN single point with band energies, 3 runs (6 atoms, 150 k-points): from 6 s (bands at 25 k-points) to 6 s (bands at 26 k-points) on 4 vCPUs (Intel Xeon), summing to 18 s.", "Together these used 4.1 vCPU-minutes."]}}